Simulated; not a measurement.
{"formula": "GdMnO3", "space_group": "Pnma", "property": "relaxed structure and ground state", "method": {"name": "HSEsol", "program": "dft", "in_general": "The crystal is relaxed with density functional theory in a plane-wave PAW code, using HSEsol, a hybrid of PBEsol with a quarter of exact exchange at short range, with spin. DFT starts from a learned potential's guess (PET-MAD or PET-OMat) where that lies near the starting structure, and from the starting structure too where the guess goes far. A few collinear magnetic orders are tried wherever a moment survives, and the relaxation keeps the starting symmetry unless such an order lowers it. All this is at 0 K, for perfectly ordered crystals, without zero-point energy, spin–orbit coupling, a Hubbard U or long-range dispersion forces. Here r²SCAN relaxes each crystal first and searches its magnetic orders. HSEsol then relaxes it again on a coarser k-mesh, and its energy is corrected to the usual mesh by the change that r²SCAN shows between the two. In HSE06, where we tested it, that leaves an error of about 2 meV per atom in an insulator, and up to 20 in a metal. Where both functionals give a crystal no moments and a gap of over 0.15 eV, and r²SCAN shows that the coarser mesh displaces its structure, that is corrected in the same way.", "caveats": ["HSEsol keeps HSE06's screening length, which HSE06's authors chose partly by its agreement with 13 solids' measured band gaps, and this crystal may have been among them."]}, "values": {"volume_Å3_per_atom": 11.3, "density_g_per_cm3": 7.65, "formation_energy_eV_per_atom": -2.902, "band_gap_eV": 2.06, "least_direct_gap_eV": 2.06, "magnetic_order": "ferrimagnetic", "net_spin_moment_μB_per_formula_unit": 3.0, "largest_atomic_spin_moment_μB": 6.86}, "structure": {"cell": {"a": 5.838, "b": 7.332, "c": 5.278}, "sites": [["Gd", "4c", 0.0824, 0.25, 0.4832], ["Mn", "4a", 0, 0, 0], ["O", "4c", 0.4678, 0.25, 0.6044], ["O", "8d", 0.173, 0.5504, 0.7068]], "relaxed_in": "HSEsol", "starting_structure": "a measured one from the Crystallography Open Database", "before_relaxation": {"space_group": "Pnma", "cell": {"a": 5.866, "b": 7.431, "c": 5.318}, "sites": [["Gd", "4c", 0.0807, 0.25, 0.4834], ["Mn", "4a", 0, 0, 0], ["O", "4c", 0.471, 0.25, 0.603], ["O", "8d", 0.1754, 0.5508, 0.7057]]}}, "measured": ["Measured at an unlisted temperature: a = 5.866 Å, b = 7.431 Å and c = 5.318 Å (Mori et al., Materials Letters 54, 238, 2002; COD 1531806). The relaxed volume is 2.5% smaller. In the measured cell, the relaxed fractional coordinates put every atom within 0.02 Å of its measured place."], "notes_on_the_results": {"notes": ["Relaxed GdMnO₃: space group Pnma, 20 atoms in the primitive cell, 11.30 Å³ per atom, 7.65 g/cm³", "Neighbours: Gd has 8 O at 2.28 to 2.55 Å [1 more O at 3.17 Å]. Mn has 6 O (2 at 1.88, 2 at 1.92 and 2 at 2.23 Å) [MnO₆ octahedron, uneven bonds, angles 86 to 94°]. O1 has 2 Mn at 1.92 Å (145° apart) and 2 Gd at 2.28 and 2.34 Å. O2 has 2 Mn at 1.88 and 2.23 Å and 3 Gd (1 at 2.32, 1 at 2.51 and 1 at 2.55 Å). The shortest Gd–Mn distance is 3.05 Å, Mn–Mn 3.67 Å and Gd–Gd 3.79 Å.", "Formation energy: −2.902 eV per atom, from ferromagnetic hcp Gd (space group P6_3/mmc), antiferromagnetic δ-Mn (space group Im-3m, not its usual form) and O₂ molecules.", "Magnetism: ferrimagnetic, with a net moment of 3.00 μB per formula unit (μ₀M = 0.619 T). Spins are opposed in all of the Gd–Mn pairs at 3.05 Å and in all at 3.18 Å. The pairs of Mn spins that O bridges at over 140° are Mn–O–Mn at 3.67 Å (145°) and 3.94 Å (146°). The moments within atomic spheres, whose radii are about 0.4 of each atom's shortest bond and so grow with it, are Gd 6.86, Mn −3.26, O1 −0.03, O2 −0.08 μB. r²SCAN searched the magnetic orders from 37 collinear starts, and its best with opposed spins was then relaxed in HSEsol, as were parallel spins. In HSEsol it lies 12.3 meV per Gd or Mn atom below them. In r²SCAN itself, the best order with opposed spins lies 13.8 meV per Gd or Mn atom below parallel spins. The parallel state has little or no gap there.", "r²SCAN had relaxed the crystal to 11.58 Å³ per atom.", "Band gap (HSEsol): 2.06 eV, direct, at a point near k = (0, 0, 0.14). Both edges belong to the minority spin. The valence bands are as high at Γ, to within 0.01 eV. On this structure r²SCAN's gap is 0.42 eV, and direct. Here k is in the reciprocal axes of the conventional cell."]}, "run_times": {"this_calculation": ["r²SCAN single point, 8 runs (20 atoms, spin-polarised): from 17 s (32 k-points) to 51 s (72 k-points, light settings) on 4 vCPUs (Intel Xeon), summing to 5.2 min.", "r²SCAN single point, 40 runs (spin-polarised): from 6 s (20 atoms, 72 k-points, light settings) to 72 s (40 atoms, 96 k-points) on 16 vCPUs, summing to 11 min.", "r²SCAN relaxation, 2 runs (spin-polarised): 19 s (20 atoms, 72 k-points, 6 steps) and 1.9 min (40 atoms, 36 k-points, 5 steps) on 16 vCPUs (AMD EPYC).", "HSEsol single point, 4 runs (20 atoms, 32 k-points, spin-polarised): 3.0 to 4.1 min each on 16 vCPUs (Intel Xeon), summing to 15 min.", "PBEsol+U single point, 4 runs (20 atoms, 18 k-points, spin-polarised): 7 to 20 s each on 4 vCPUs (Intel Xeon), summing to 54 s.", "PBEsol+U search for the lowest filling of the orbitals, 2 runs (20 atoms, 18 k-points, spin-polarised, light settings): 20 to 41 s each on 4 vCPUs (Intel Xeon).", "HSEsol relaxation, 2 runs (20 atoms, 32 k-points, spin-polarised, 8 steps): 13 to 16 min each on 16 vCPUs.", "r²SCAN single point with band energies, 2 runs (20 atoms, 160 k-points, spin-polarised): 23 s (bands at 9 k-points) and 27 s (bands at 127 k-points) on 16 vCPUs (Intel Xeon).", "HSEsol single point with band energies (20 atoms, 36 k-points, bands at 2 k-points, spin-polarised): 3.0 min on 16 vCPUs (Intel Xeon).", "Together these used 17 vCPU-hours."]}}